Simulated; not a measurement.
{"formula": "La2O2(SO4)", "space_group": "I-42m", "property": "refractive index and optical absorption", "method": {"name": "r²SCAN by independent particles, moved to HSE06's gap, without excitons, local fields, phonons or spin–orbit coupling", "program": "dft", "known_error": "In our tests on 54 crystals with direct gaps over 1.2 eV, it missed the refractive index measured below the gap by 3% on average, while Abbe numbers were about a quarter too high, and absorption near the edge was often only half the measured."}, "notes": ["r²SCAN misplaces the f levels of La, so the transitions from or to them are unreliable.", "The onsets share the error of HSE06's gap. In our tests on 19 crystals other than halides to which it gave over 6 eV, HSE06 missed the measured gap, mostly an edge of absorption, by 0.65 eV on average, and was usually too narrow.", "Coordinates of k are in the reciprocal axes of the conventional cell.", "The remaining notes are on the crystal's structure and ground state.", "The gap in r²SCAN is typically 20 to 30% too narrow, by our tests."], "values": {"refractive_index_at_long_wavelengths": 1.81, "electronic_permittivity": 3.26, "refractive_index_at_589_nm": 1.83, "refractive_index_at_589_nm_by_polarisation": {"across c": 1.84, "along c": 1.8}, "birefringence_at_long_wavelengths": 0.038, "birefringence_at_589_nm": 0.041, "abbe_number": 53, "onset_of_direct_absorption_at_1_per_μm_eV": 6.81, "onset_above_band_gap_eV": 0.08, "onset_of_direct_absorption_at_10_per_μm_eV": 6.93, "direct_absorption_at_589_nm_per_μm": 0, "efficiency_of_an_ideal_solar_cell_0.5_μm_thick_by_direct_absorption_percent": 0.0}, "structure": {"cell": {"a": 4.233, "c": 14.929}, "sites": [["La", "4e", 0, 0, 0.3281], ["S", "2a", 0, 0, 0], ["O", "4d", 0, 0.5, 0.25], ["O", "8i", 0.1988, 0.1988, 0.0582]], "relaxed_in": "r²SCAN", "starting_structure": "a guess, made by putting other elements into another crystal's structure, and relaxing or resizing it with learned potentials"}, "ground_state": {"method": "r²SCAN", "program": "dft", "energy_above_hull_meV_per_atom": 81, "magnetic_order": "none"}, "notes_on_the_results": {"notes": ["Every transition is moved up by 1.29 eV, which makes the least direct gap 6.79 eV, as in HSE06. The band gap in HSE06 is 6.73 eV, and without phonons nothing is absorbed between the two.", "The transition across r²SCAN's least direct gap, at a point near k = (0.34, 0.34, 1), is forbidden or nearly so: its Kane energy 2|p|²/m is under 0.01 eV. The first transition at that point whose mean Kane energy is 1 eV or more lies 1.40 eV higher.", "Some polarisation reaches 1 per μm at 6.80 eV, and at 7.00 eV all of them do, a spread of 0.19 eV. By axis, it is first reached at 6.80 eV across c and 7.00 eV along c.", "Up to 14 eV, the mean ε₂, smoothed by 0.1 eV, has peaks of 3.4 at 8.1 eV, 5.7 at 10.4 eV and 5.1 at 11.4 eV.", "The remaining notes are on the crystal's structure and ground state.", "The crystal lies 81 meV per atom above another structure of this formula, one from the Materials Project in space group C2/c."]}, "run_times": {"this_property": ["HSE06 single point with band energies (9 atoms, 75 k-points, bands at 7 k-points): 15 s on 16 vCPUs (AMD EPYC).", "r²SCAN single point with independent-particle optics (9 atoms, 147 k-points, 85 bands, k·p interpolation between the k-points): 33 s on 4 vCPUs (AMD EPYC).", "r²SCAN single point with independent-particle optics (9 atoms, 147 k-points, 1 k-point for the optics, 43 empty bands): 12 s on 4 vCPUs (AMD EPYC).", "Together these used 7.0 vCPU-minutes."]}}